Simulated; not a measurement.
{"formula": "YSc3Se6", "space_group": "P2_1/m", "property": "point defect", "of": {"defect": "Mg on Sc's site", "site": ["Sc", "2e", 0.1662, 0.25, 0.5957]}, "method": {"name": "HSE06 supercell at one k-point, with the atoms held where r²SCAN left them after a search in PBEsol, and corrected for its size", "program": "VASP 6.6.1, with our DFT code for the band gap and the permittivities, and pydefect 0.10.1 for the correction"}, "notes": ["Only the nearest neighbours are listed, so longer bonds may be left out.", "A shallow level's depth isn't the hybrid's own, since the model takes its mass and permittivity from the study in r²SCAN."], "caution": "Some of these results are doubtful; see the notes after them.", "structure": {"cell": {"a": 11.561, "b": 3.909, "c": 11.381, "beta": 112.37}, "sites": [["Y", "2e", 0.0491, 0.25, 0.2056], ["Sc", "2e", 0.1662, 0.25, 0.5957], ["Sc", "2e", 0.437, 0.25, 0.338], ["Sc", "2e", 0.7058, 0.25, 0.9802], ["Se", "2e", 0.1064, 0.25, 0.9684], ["Se", "2e", 0.3923, 0.25, 0.5616], ["Se", "2e", 0.4534, 0.25, 0.113], ["Se", "2e", 0.7418, 0.25, 0.757], ["Se", "2e", 0.7911, 0.25, 0.2385], ["Se", "2e", 0.9264, 0.25, 0.5878]], "relaxed_in": "r²SCAN", "starting_structure": "a calculated one from the Alexandria database"}, "values": {"host_band_gap_eV": 1.17, "stable_charges": [0, -1], "transition_levels": [{"charges": "0/-1", "above_valence_band_eV": 0.03, "below_conduction_band_eV": 1.14, "kind": "shallow acceptor"}]}, "ground_state": {"method": "r²SCAN", "program": "our DFT code", "energy_above_hull_meV_per_atom": 38, "magnetic_order": "none"}, "notes_on_the_results": {"notes": ["Charges from +1 to −1 were calculated, in a supercell of 60 atoms whose images lie 11.4 Å apart. There, at one mean-value k-point, away from Γ, VASP relaxed ten defect structures with PBEsol, and then, with r²SCAN, the best at each charge that the defect held. A relaxation stops, often at its first step in the second functional, once it is predicted to gain under 4 meV more in the first or 8 meV in the second, and that gain is counted. One that runs out of steps may have up to 50 meV left. The size correction (after Kumagai and Oba) uses a static permittivity of 18 to 22 by axis. Of three sites it is on the one that is lowest at a charge of −1, by 0.21 and 0.38 eV in PBEsol. Its other charges were started only there, and on another site its levels may differ.", "VASP then ran HSE06 on two of the defect's structures and on the perfect cell, with the atoms held. Those are the states that were stable in r²SCAN or might become so, and the hybrid hasn't tested any other charge. The valence-band top is the perfect cell's highest level, moved by r²SCAN's step from its k-point to the true top, and the gap of 1.2 eV is HSE06's by our DFT code.", "As the Fermi level rises through the gap, the defect's charge goes from 0 to −1. (0/−1) is shallow: no deeper state of its hole was found, and a hydrogen-like model with a calculated band mass of 0.72 free-electron masses binds it by roughly 0.025 eV. No positive state was found to be stable in the gap.", "Counting from the valence-band top, the study from r²SCAN's energies, in the same gap, has (0/−1) shallow, about 0.025 eV from the valence-band top by a hydrogen-like model.", "At a charge of −1, it has 6 Se at 2.63 to 2.82 Å, where Sc had 6 Se at 2.63 to 2.78 Å.", "In HSE06 some of the charge is in a band at a charge of 0, so that state is left out.", "These further numbers aren't settled. A state at a charge of 0 isn't counted, since some of the charge is in a band. If it is counted, then by HSE06's own states, at 0 and −1, (0/−1) lies 0.01 eV above the valence-band top. The energy of so spread a hole depends on the cell. At its one k-point, the perfect crystal's highest filled level lies 0.20 eV below the valence-band top, and the hole gains up to 0.09 eV by exchange with itself.", "The remaining notes are on the crystal's structure and ground state.", "At its size, the gap in r²SCAN is typically 20 to 40% too narrow, by our tests, and can be under half the real one."], "on_the_method": {"known_error": "Only two deep acceptors' levels were checked, which were 0.06 and 0.13 eV deeper than measured."}}, "run_times": {"this_property": ["Our DFT code, r²SCAN single point (20 atoms, 24 k-points): 44 s on 4 vCPUs (Intel Xeon).", "Our DFT code, HSE06 single point (20 atoms, 48 k-points): 3.9 min on 32 vCPUs (Intel Xeon).", "Our DFT code, r²SCAN single point with band energies (20 atoms, 48 k-points, bands at 4 k-points): 11 s on 16 vCPUs (AMD EPYC).", "Our DFT code, r²SCAN DFPT Γ-point phonons, permittivity and Born charges with their ground state (20 atoms, 90 k-points, further k-points of its own for the field's response): 5.5 min on 16 vCPUs (AMD EPYC).", "pydefect, finite-size charge corrections, 10 runs: 2 to 3 s each on 4 vCPUs, summing to 21 s.", "Its runs, timed or not, include those on the perfect crystal, and the semilocal search for the defect's structures."]}}